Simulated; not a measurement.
{"material": "amorphous SiO₂/largely crystalline HfO₂ with an oxide layer of 50% Nb and 50% Zr, at 10.9×10¹⁴ cations/cm²", "family": "thinner and thicker dipole layers between amorphous silica and largely crystalline hafnia", "design": {"dopant": "Zr", "codopant": "Nb", "share": 50, "cations": 12}, "added_cations_1e14_per_cm2": {"Nb": 5.44, "Zr": 5.44}, "method": "Learned potentials made this structure. NEP89 quenched the two films, and PET-MAD relaxed them, and then, with every mass set to 25 u, melted the middle of the stack at 5000 K, held it at 3200 K for 4.5 ps, cooled it to 1400 K in 9 ps and then to 100 K, and relaxed it. r²SCAN at 500 eV (PAW, Γ point, dipole correction) then relaxed it for up to 12 steps, towards 0.12 eV/Å. Atoms tagged 0 stayed where the potentials put them, and those tagged 2 moved as one body. The undoped stacks' and crystalline oxides' values were calculated beforehand in the DFT code, with the same PAW files. A threshold shift is the vacuum step of a blank, which is the same stack with a layer of HfO₂, less this stack's. The blank's layer has as many cations as this one. What HSE06 adds to the blank is taken from a blank with eight. No cell was tested for whether bonds still join the silica to the hafnia.", "check_against_measurements": "At this dose the method failed its check. With La, Al and Y, mean shifts from the blank were 0.37 V off, where predicting no shift gives 0.29, though the three came out in the measured order. From the stack with no layer, which wasn't the check's zero, they were 0.20 V off. The measured values were interpolated or scaled from other doses, and the other elements and quantities are unchecked at this one. No measured shift was compared for Nb. No measured shift was compared for Zr.", "limits": "There is no silicon channel, gate metal or fixed charge, and the layer was put at the interface by hand. The potentials have no explicit long-range electrostatics. PET-MAD's energies favour large dipoles more than r²SCAN's do, so it probably exaggerates differences between layers. The slab's free faces can set its gap. The melt's height is fixed by an assumed volume for each oxide, which the added thickness mostly repeats.", "note": "This is one small glass. Its step scatters from glass to glass by 0.6 to 1.2 V, depending on the layer, so only the mean of many is a prediction. A state's shares are as the DFT code divides it among the atoms, and another division would give other shares.", "zero_of_the_shifts": "The blank only adds HfO₂ to HfO₂, which should shift nothing, yet its vacuum step lies 0.41 ± 0.05 V from that of the stack with no layer, for an unknown cause. So the zero of these shifts is unsure by about that much, and those from the blank were mostly more negative than the measured ones. This layer's mean shift is negative from the blank and positive from the stack with no layer, so the calculation doesn't show which way it moves a threshold.", "threshold_shift_of_all_cells_V": {"mean": -0.252, "standard_error": 0.07, "cells": 127, "mean_from_the_stack_with_no_layer": 0.148}, "r2SCAN": {"vacuum_step_hafnia_less_silica_eV": -1.213, "slab_gap_eV": 3.155, "highest_filled_state_shares": {"O": 0.95, "Si": 0.0, "Hf": 0.04, "Zr": 0.0, "Nb": 0.0}, "lowest_empty_state_shares": {"O": 0.34, "Si": 0.0, "Hf": 0.06, "Zr": 0.02, "Nb": 0.59}, "threshold_shift_V": -0.225, "largest_force_left_eV_per_angstrom": 0.076, "dopants": {"Nb": {"effective_coordination_number": 5.11, "oxygen_bond_angstrom": 1.955, "share_of_its_oxygens_on_Si": 0.07, "share_of_its_oxygens_on_Hf": 0.67}, "Zr": {"effective_coordination_number": 5.09, "oxygen_bond_angstrom": 2.069, "share_of_its_oxygens_on_Si": 0.29, "share_of_its_oxygens_on_Hf": 0.43}}, "Si_O_Si_bridges": 43, "oxygens_on_one_Si": 10, "O_O_bonds": 0}, "structure_from_the_learned_potentials": {"cell_angstrom": [10.5, 10.5, 31.0], "elements": "O Si Si O O Si Si O O Si O O O O O O Si Si O O O O O Si O O O O O Si O O Si Si Si O O O O O Si O Si O O Si O Si O O O O O O Si Si Si O Si O Si O O O O O Si Si Si O O O O O Hf O O O O O Hf O Hf O Hf O O O O Hf O O O O O Hf O Hf Hf O Hf O O Hf Hf O O O O Hf O O Hf O O Hf Hf O Hf Hf O Hf Hf O O O Hf O O O O Hf O Hf O O Hf Hf O O O O O O O O O O Zr Nb Nb O O O Zr O O O O O Zr O O O O O Zr Nb O Nb O O O O O Nb Zr Zr O O O Nb O", "tags": "100010010110110111110011000011111010011100101100100110011100101100100111222212212121221211222221122221211212112212211212111111212112211222111111111111111111111111111111111111111111111", "positions_angstrom": [[1.49, 1.215, 10.634], [0.858, 0.258, 6.612], [0.683, 7.931, 6.264], [0.767, 7.976, 7.894], [4.363, 7.188, 12.97], [5.648, 7.048, 6.519], [1.409, 3.101, 6.677], [5.534, 9.787, 12.209], [6.904, 7.275, 5.466], [4.212, 3.345, 11.868], [9.595, 7.149, 14.483], [8.52, 2.298, 8.14], [6.121, 4.556, 14.414], [8.139, 3.409, 13.297], [2.857, 6.079, 7.984], [3.06, 0.364, 16.598], [0.169, 4.785, 10.355], [6.812, 4.321, 12.956], [6.55, 7.712, 11.056], [2.124, 8.418, 9.753], [10.346, 3.455, 6.419], [1.143, 9.414, 5.73], [0.04, 9.888, 12.101], [9.424, 9.154, 11.197], [4.306, 6.373, 5.863], [8.108, 4.556, 6.918], [7.948, 8.412, 7.551], [8.141, 2.042, 5.666], [8.01, 9.908, 11.36], [8.28, 3.164, 9.466], [9.577, 4.194, 9.315], [0.848, 6.133, 9.825], [3.331, 6.31, 12.101], [8.178, 8.204, 5.93], [6.515, 9.334, 11.035], [1.36, 10.481, 8.135], [1.685, 6.778, 5.736], [3.636, 2.783, 10.403], [6.205, 9.682, 9.483], [9.136, 7.551, 11.424], [8.206, 0.493, 6.22], [6.148, 6.028, 7.667], [9.276, 3.121, 12.196], [6.993, 0.261, 7.315], [9.898, 4.647, 11.821], [3.259, 7.14, 16.128], [1.627, 2.932, 8.264], [8.802, 3.104, 6.743], [9.992, 9.387, 9.696], [5.395, 8.51, 7.248], [6.852, 3.969, 9.169], [8.464, 2.503, 10.903], [3.454, 6.435, 10.484], [9.749, 0.4, 6.734], [2.838, 5.842, 6.39], [2.083, 2.579, 9.87], [7.785, 6.684, 10.99], [1.803, 6.505, 15.619], [6.639, 9.308, 7.983], [1.596, 1.596, 6.044], [0.874, 0.796, 12.131], [2.412, 4.269, 6.104], [7.394, 5.608, 12.14], [3.923, 2.332, 13.079], [9.667, 7.594, 5.741], [8.064, 9.692, 5.225], [2.306, 6.791, 9.4], [0.899, 9.18, 8.985], [7.376, 5.182, 8.235], [7.996, 6.182, 9.446], [10.355, 1.998, 12.596], [1.358, 3.768, 10.65], [4.506, 6.573, 23.964], [4.176, 8.322, 25.774], [3.027, 10.073, 25.348], [6.985, 4.823, 25.728], [7.75, 6.466, 19.722], [9.429, 8.326, 25.772], [7.028, 10.076, 23.769], [8.086, 3.845, 19.823], [0.364, 1.323, 24.242], [3.054, 4.704, 21.678], [5.62, 4.822, 24.25], [8.254, 8.496, 21.16], [3.03, 3.072, 25.346], [1.733, 4.828, 25.724], [4.415, 1.212, 18.246], [7.033, 6.567, 23.767], [5.91, 10.205, 20.123], [7.099, 10.108, 21.642], [4.504, 3.073, 23.955], [4.502, 10.076, 23.964], [9.755, 6.576, 23.959], [1.731, 1.323, 25.714], [9.428, 4.828, 25.775], [10.017, 1.165, 20.022], [0.209, 3.138, 20.441], [8.284, 6.573, 25.352], [5.618, 1.325, 24.253], [9.426, 1.319, 25.77], [8.282, 3.074, 25.357], [7.719, 8.277, 17.961], [1.778, 3.077, 23.762], [1.915, 2.98, 21.591], [3.622, 8.006, 19.485], [7.034, 3.073, 23.77], [3.093, 1.292, 21.705], [9.754, 3.077, 23.966], [5.253, 6.807, 20.093], [8.464, 0.733, 17.083], [9.748, 10.073, 23.953], [6.987, 8.323, 25.72], [8.534, 3.992, 17.744], [1.778, 10.07, 23.761], [1.782, 6.572, 23.762], [7.104, 3.103, 21.541], [6.896, 6.716, 21.63], [4.173, 1.327, 25.774], [1.865, 9.918, 21.575], [3.03, 6.572, 25.35], [0.364, 9.72, 20.163], [4.559, 1.134, 20.309], [1.67, 6.589, 21.643], [6.834, 8.194, 14.947], [0.565, 4.808, 22.14], [0.607, 1.173, 21.965], [0.369, 4.827, 24.247], [1.818, 6.708, 12.593], [1.735, 8.325, 25.719], [6.809, 3.299, 16.976], [0.714, 8.322, 22.252], [8.282, 10.072, 25.35], [6.984, 1.327, 25.729], [9.382, 8.384, 19.444], [5.932, 8.367, 22.21], [4.175, 4.819, 25.769], [0.368, 8.326, 24.244], [5.616, 8.324, 24.25], [3.052, 8.054, 21.45], [5.884, 1.368, 22.134], [5.799, 4.904, 21.905], [8.324, 1.342, 21.226], [1.679, 3.91, 17.316], [1.278, 1.319, 18.623], [8.322, 4.977, 21.985], [10.027, 5.01, 18.768], [4.925, 0.089, 14.926], [1.683, 2.002, 15.795], [4.41, 4.67, 20.168], [4.818, 10.164, 16.903], [5.41, 4.322, 16.212], [6.538, 0.343, 16.983], [10.044, 4.989, 16.398], [3.079, 3.038, 19.602], [0.618, 6.094, 13.992], [5.084, 8.463, 17.972], [9.24, 2.427, 15.935], [5.823, 3.582, 11.895], [0.71, 4.079, 14.115], [4.152, 2.999, 16.039], [1.038, 6.013, 17.774], [3.859, 8.502, 15.507], [7.42, 5.892, 17.002], [4.343, 5.972, 15.966], [2.703, 7.471, 17.638], [10.382, 6.689, 20.52], [5.265, 8.691, 13.898], [9.684, 4.846, 20.662], [9.243, 2.191, 18.349], [2.6, 2.092, 17.736], [3.175, 9.941, 19.874], [3.535, 4.729, 12.365], [9.159, 9.779, 15.999], [1.96, 0.549, 13.292], [8.9, 10.313, 18.848], [6.493, 6.865, 18.35], [3.266, 1.3, 14.574], [8.543, 7.915, 15.981], [5.575, 2.981, 20.217], [2.412, 6.211, 19.654], [5.224, 5.15, 18.199], [0.356, 3.349, 15.763], [10.228, 7.523, 17.729]]}, "structure_after_r2SCAN": {"cell_angstrom": [10.5, 10.5, 31.0], "elements": "O Si Si O O Si Si O O Si O O O O O O Si Si O O O O O Si O O O O O Si O O Si Si Si O O O O O Si O Si O O Si O Si O O O O O O Si Si Si O Si O Si O O O O O Si Si Si O O O O O Hf O O O O O Hf O Hf O Hf O O O O Hf O O O O O Hf O Hf Hf O Hf O O Hf Hf O O O O Hf O O Hf O O Hf Hf O Hf Hf O Hf Hf O O O Hf O O O O Hf O Hf O O Hf Hf O O O O O O O O O O Zr Nb Nb O O O Zr O O O O O Zr O O O O O Zr Nb O Nb O O O O O Nb Zr Zr O O O Nb O", "tags": "100010010110110111110011000011111010011100101100100110011100101100100111222212212121221211222221122221211212112212211212111111212112211222111111111111111111111111111111111111111111111", "positions_angstrom": [[1.415, 1.185, 10.572], [0.858, 0.258, 6.612], [0.683, 7.931, 6.264], [0.767, 7.976, 7.894], [4.306, 7.041, 12.876], [5.648, 7.048, 6.519], [1.409, 3.101, 6.677], [5.455, 9.748, 12.148], [6.904, 7.275, 5.466], [4.228, 3.227, 11.774], [9.395, 6.967, 14.279], [8.52, 2.298, 8.14], [5.995, 4.488, 14.257], [8.107, 3.398, 13.248], [2.857, 6.079, 7.984], [2.857, 0.216, 16.429], [0.18, 4.754, 10.334], [6.766, 4.27, 12.85], [6.534, 7.688, 11.018], [2.104, 8.4, 9.769], [10.346, 3.455, 6.419], [1.143, 9.414, 5.73], [0.006, 9.83, 12.069], [9.39, 9.119, 11.157], [4.306, 6.373, 5.863], [8.108, 4.556, 6.918], [7.948, 8.412, 7.551], [8.141, 2.042, 5.666], [7.977, 9.866, 11.346], [8.269, 3.16, 9.458], [9.572, 4.173, 9.319], [0.822, 6.102, 9.78], [3.274, 6.153, 12.037], [8.178, 8.204, 5.93], [6.48, 9.31, 11.014], [1.36, 10.481, 8.135], [1.685, 6.778, 5.736], [3.624, 2.694, 10.318], [6.19, 9.68, 9.471], [9.125, 7.515, 11.381], [8.206, 0.493, 6.22], [6.148, 6.028, 7.667], [9.253, 3.075, 12.17], [6.993, 0.261, 7.315], [9.9, 4.618, 11.81], [3.027, 7.008, 15.91], [1.627, 2.932, 8.264], [8.802, 3.104, 6.743], [9.971, 9.381, 9.664], [5.395, 8.51, 7.248], [6.852, 3.969, 9.169], [8.448, 2.473, 10.877], [3.419, 6.345, 10.437], [9.749, 0.4, 6.734], [2.838, 5.842, 6.39], [2.061, 2.539, 9.842], [7.769, 6.665, 10.946], [1.582, 6.344, 15.418], [6.639, 9.308, 7.983], [1.596, 1.596, 6.044], [0.824, 0.74, 12.063], [2.412, 4.269, 6.104], [7.373, 5.555, 12.053], [4.0, 2.169, 12.946], [9.667, 7.594, 5.741], [8.064, 9.692, 5.225], [2.28, 6.776, 9.382], [0.899, 9.18, 8.985], [7.376, 5.182, 8.235], [8.016, 6.183, 9.408], [10.297, 1.924, 12.558], [1.36, 3.732, 10.648], [4.208, 6.406, 23.696], [3.878, 8.156, 25.507], [2.729, 9.906, 25.081], [6.686, 4.656, 25.461], [7.494, 6.244, 19.49], [9.131, 8.159, 25.504], [6.729, 9.91, 23.502], [7.818, 3.658, 19.555], [0.065, 1.157, 23.975], [2.774, 4.539, 21.45], [5.322, 4.656, 23.983], [7.97, 8.322, 20.882], [2.732, 2.906, 25.079], [1.434, 4.662, 25.457], [4.208, 1.094, 18.054], [6.735, 6.4, 23.5], [5.628, 10.029, 19.868], [6.82, 9.93, 21.379], [4.205, 2.906, 23.688], [4.204, 9.909, 23.697], [9.456, 6.41, 23.692], [1.433, 1.157, 25.447], [9.13, 4.662, 25.508], [9.731, 1.007, 19.779], [-0.082, 2.986, 20.197], [7.985, 6.407, 25.084], [5.32, 1.159, 23.986], [9.128, 1.152, 25.503], [7.983, 2.908, 25.09], [7.488, 8.089, 17.751], [1.48, 2.91, 23.495], [1.626, 2.822, 21.341], [3.38, 7.846, 19.259], [6.735, 2.907, 23.503], [2.795, 1.128, 21.477], [9.456, 2.911, 23.699], [4.998, 6.642, 19.847], [8.263, 0.576, 16.825], [9.45, 9.907, 23.686], [6.689, 8.156, 25.453], [8.291, 3.816, 17.49], [1.48, 9.904, 23.494], [1.484, 6.406, 23.495], [6.832, 2.934, 21.274], [6.621, 6.552, 21.378], [3.874, 1.161, 25.507], [1.585, 9.752, 21.32], [2.732, 6.406, 25.082], [0.098, 9.559, 19.907], [4.291, 0.971, 20.114], [1.39, 6.424, 21.389], [6.65, 8.049, 14.828], [0.278, 4.655, 21.878], [0.314, 1.01, 21.699], [0.071, 4.661, 23.98], [1.751, 6.539, 12.488], [1.436, 8.159, 25.452], [6.573, 3.104, 16.73], [0.425, 8.158, 21.983], [7.983, 9.906, 25.083], [6.686, 1.161, 25.462], [9.138, 8.231, 19.203], [5.652, 8.2, 21.941], [3.876, 4.652, 25.502], [0.069, 8.16, 23.976], [5.318, 8.158, 23.983], [2.77, 7.887, 21.202], [5.595, 1.188, 21.872], [5.516, 4.744, 21.648], [8.03, 1.175, 20.963], [1.425, 3.75, 17.134], [1.038, 1.141, 18.417], [8.045, 4.794, 21.732], [9.761, 4.848, 18.504], [4.776, -0.03, 14.832], [1.504, 1.844, 15.623], [4.13, 4.509, 19.948], [4.62, 10.027, 16.786], [5.22, 4.212, 16.02], [6.341, 0.175, 16.837], [9.815, 4.816, 16.136], [2.813, 2.867, 19.4], [0.413, 5.908, 13.751], [4.86, 8.295, 17.768], [9.054, 2.238, 15.684], [5.833, 3.514, 11.756], [0.676, 3.926, 13.969], [3.939, 2.899, 15.838], [0.816, 5.85, 17.548], [3.628, 8.379, 15.311], [7.165, 5.706, 16.764], [4.141, 5.861, 15.78], [2.466, 7.333, 17.421], [10.12, 6.527, 20.251], [5.106, 8.593, 13.787], [9.396, 4.692, 20.394], [9.031, 2.037, 18.095], [2.359, 1.917, 17.549], [2.922, 9.778, 19.631], [3.513, 4.581, 12.297], [8.984, 9.612, 15.784], [1.942, 0.486, 13.168], [8.644, 10.157, 18.598], [6.253, 6.69, 18.12], [3.202, 1.256, 14.465], [8.392, 7.747, 15.791], [5.297, 2.822, 19.984], [2.169, 6.027, 19.41], [5.008, 4.966, 17.98], [0.169, 3.182, 15.569], [9.991, 7.35, 17.496]]}, "run_times": ["melt and quench of 2 cells with the learned potential PET-MAD, 64 runs (183 atoms): 2,606 to 5,944 s each on 4 vCPUs (AMD EPYC, Intel Xeon).", "r²SCAN relaxation, 127 runs (183 atoms): 111 to 763 s each on 16 vCPUs (AMD EPYC, Intel Xeon).", "HSE06 single point, 4 runs (183 atoms): 611 to 882 s each on 16 vCPUs (AMD EPYC, Intel Xeon)."]}